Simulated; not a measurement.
{"formula": "YIrP", "space_group": "P2_13", "property": "plasma frequency and Fermi velocity", "method": {"name": "r²SCAN", "program": "The DFT code and BoltzTraP2 26.3.1", "known_error": "In our tests on 28 metals, its plasma frequencies missed the measured ones by 13% in the median and were mostly too high, most of all in the magnets Fe and FeSn, at 1.7 and 2.6 times the measured."}, "notes": ["BoltzTraP2 interpolated the bands from 152 irreducible k-points. The sums over the Fermi surface are at 300 K, without spin–orbit coupling. The plasma frequency is Drude's, unscreened. All electrons are taken to have one mean free path λ, which isn't calculated. Correlations that make electrons heavier are left out."], "caution": "Some of these results are doubtful; see the notes after them.", "values": {"plasma_frequency_eV": 0.97, "rms_fermi_velocity_1e5_m_per_s": 2.15, "resistivity_times_mean_free_path_1e-16_ohm_m2": 132}, "structure": {"cell": {"a": 6.118}, "sites": [["Y", "4a", 0.0856, 0.0856, 0.0856], ["Ir", "4a", 0.4275, 0.4275, 0.4275], ["P", "4a", 0.8148, 0.8148, 0.8148]], "relaxed_in": "r²SCAN", "starting_structure": "a calculated one from the Alexandria database"}, "ground_state": {"method": "r²SCAN", "program": "dft", "energy_above_hull_meV_per_atom": 0, "magnetic_order": "none"}, "notes_on_the_results": {"notes": ["On their own k-mesh, these sums have 0.15 states per eV and atom at the Fermi level.", "In this method it has few carriers, whose number rests on a slight overlap of the bands, so these figures are only rough."]}, "run_times": {"this_property": ["r²SCAN single point with band energies (12 atoms, 250 k-points, bands at 35 k-points): 23 s on 4 vCPUs (AMD EPYC).", "r²SCAN single point with band energies, 4 runs (12 atoms, 250 k-points): from 10 s (bands at 69 k-points) to 24 s (bands at 320 k-points) on 16 vCPUs (AMD EPYC), summing to 75 s.", "BoltzTraP2, band interpolation and Boltzmann transport, 3 runs (12 atoms, 4 bands): from 2 s (35 irreducible k-points) to 3 s (152 irreducible k-points) on 4 vCPUs (AMD EPYC), summing to 8 s.", "Together these used 22 vCPU-minutes."]}}